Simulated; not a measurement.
{"formula": "Mg3Pt4Al", "space_group": "P4/mmm", "property": "orbital make-up of the electronic states", "method": {"name": "r²SCAN, with Löwdin's projections of the states", "program": "our DFT code", "known_error": "In our tests on 61 crystals, our DFT code and VASP agreed within 0.05 eV on a centre and 1 point on a share nine times in ten, but another choice of orbitals often changes a share by 10 to 60% of itself, and typically moves a centre by 0.1 eV, or by 0.3 for an early metal's d and 0.7 for a metal's p."}, "notes": ["Our DFT code projects the states on free atoms' orbitals, made orthogonal by Löwdin's method, and our own script averages over energy, so counts and shares are approximate.", "A shell's centre is the mean energy of the middle 80% of its filled states, over all its element's atoms, and its marks are the means around their 10% and 90% points. Its count includes its share of the bonds, so a formally empty shell has one too.", "Energies are from the Fermi level, and states are counted down to −12 eV, or −17 for Al 3p. A shell may have gaps between its marks, so its centre is a mean and needn't be a level. Weight in a distant band can pull a mark far out, and the centre too.", "Densities of states are of both spins, and are converged to about 5%, except beside narrow peaks and in dips. Those at the Fermi level are averaged over about 0.1 eV, so beside a steep edge they take in its tail.", "These states are calculated without spin–orbit coupling, which would split Pt 5d."], "caution": "Some of these results are doubtful; see the notes after them.", "structure": {"cell": {"a": 2.938, "c": 14.108}, "sites": [["Mg", "1a", 0, 0, 0], ["Mg", "2g", 0, 0, 0.2518], ["Pt", "2h", 0.5, 0.5, 0.1263], ["Pt", "2h", 0.5, 0.5, 0.3883], ["Al", "1b", 0, 0, 0.5]], "relaxed_in": "r²SCAN", "starting_structure": "a calculated one from the Alexandria database"}, "values": {"filled_shells": {"Pt 5d": {"electrons_per_atom": 9.3, "centre_eV": -3.7, "lower_mark_eV": -5.6, "upper_mark_eV": -2.0}, "Al 3p": {"electrons_per_atom": 2.4, "centre_eV": -5.12, "lower_mark_eV": -8.8, "upper_mark_eV": -1.1}}, "states_at_the_fermi_level_per_eV_per_atom": 0.27, "mean_states_per_eV_per_atom_in_ranges_from_the_fermi_level": {"−1.5 to 0 eV": 0.27, "−0.3 to 0 eV": 0.23, "0 to 0.3 eV": 0.25, "0 to 1.5 eV": 0.28}, "shares_at_the_fermi_level_percent": {"Pt 5d": 41, "Al 3p": 13, "the rest": 47}, "states_at_the_fermi_level_per_eV_per_atom_of_its_element": {"Pt 5d": 0.22, "Al 3p": 0.27}}, "ground_state": {"method": "r²SCAN", "program": "our DFT code", "energy_above_hull_meV_per_atom": 9, "magnetic_order": "none"}, "notes_on_the_results": {"notes": ["Within 1.5 eV of the Fermi level the density of states, per eV and atom and averaged over about 0.1 eV, is highest (0.42) at the lower end of that range. Within 1.5 eV of the Fermi level it is lowest (0.20) at −0.30 eV.", "The rest of the states lies in shells that aren't named, such as most elements' outer s, or in no orbital, as between the atoms. At the Fermi level it is so large that the named shells are a poor description. Most metals' empty p shells aren't projected on, so their neighbours' counts and shares take in part of that weight."]}, "run_times": {"this_property": ["Our DFT code, r²SCAN single point with density of states (8 atoms, 432 k-points, 2,420-point k-mesh for the density of states): 12 s on 16 vCPUs (AMD EPYC)."]}}